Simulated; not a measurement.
{"formula": "ZnSiAs2", "space_group": "I-42d", "property": "the electronic and static permittivities, Born charges and optical vibrations at Γ", "method": {"name": "the dielectric response, starting from the crystal as relaxed in BLYP", "program": "our DFT code", "run_in": "BLYP", "as_run": ["Our DFT code calculated the response to a field and the vibrations at Γ by perturbation theory in BLYP, for the relaxed crystal. The k-mesh may be coarse for the vibrations. It wasn't refined further, since a small error in their forces would change the static permittivity by under 4%."], "by_quantity": ["birefringence: BLYP, of the electrons alone, at long wavelengths; in size", "refractive index: BLYP, of the electrons alone, at long wavelengths"], "in_general": "Perturbation theory gives the electronic permittivity and, except in most magnets, the Born charges. Where it can't take the ground state's functional, another stands in. Harmonic vibrations give the ions' part. Against measurements, r²SCAN's electronic permittivity was typically 5% off (HSE06's 2%), at worst 31% high or 66% low, and the top frequency 3%. Across 120 crystals, r²SCAN's static permittivity was typically 4% off below 20, and 21% above. Our DFT code gives the electrons' response and force constants. A repeat uses VASP. Our own scripts take slopes where runs give only forces or Berry phases, impose symmetry and sum rules, find the modes, and apply Gonze and Lee's formulas.", "caveats": ["In our tests r²SCAN's ε∞ was 7% above measurement in GaAs, but 29% in Cu₂O, whose band edge has d states."]}, "notes": ["Our DFT code calculated the response to a field and the vibrations at Γ by perturbation theory in BLYP, for the relaxed crystal. The k-mesh may be coarse for the vibrations. It wasn't refined further, since a small error in their forces would change the static permittivity by under 4%."], "caution": "Some of these results are doubtful; see the notes after them.", "structure": {"cell": {"a": 5.772, "c": 11.256}, "sites": [["Zn", "4a", 0, 0, 0], ["Si", "4b", 0, 0, 0.5], ["As", "8d", 0.2639, 0.25, 0.125]], "relaxed_in": "BLYP", "starting_structure": "a calculated one from the Materials Project"}, "values": {"electronic_permittivity": 14.43, "static_permittivity": 16.7, "refractive_index": 3.798, "birefringence": 0.094, "lowest_optical_vibration_at_Γ_in_cm⁻¹": 78, "highest_vibration_at_Γ_without_the_longitudinal_shift_in_cm⁻¹": 355, "highest_vibration_at_Γ_with_the_longitudinal_shift_in_cm⁻¹": 365}, "notes_on_the_results": {"notes": ["Electronic permittivity ε∞, with the ions held: 14.19 in the plane of a and b and 14.90 along c, with a mean of 14.43. Well below the gap and above the vibrations, the mean gives a refractive index of 3.798, and the birefringence is 0.094, with the higher index for a field along c. In BLYP, whose gaps are usually too narrow, the least direct gap is only 0.39 eV, so the index and the figures that follow from it may be too large. In our tests r²SCAN's ε∞ was 7% above measurement in GaAs, but 29% in Cu₂O, whose band edge has d states.", "Born charges in e, as means over directions: Zn +2.10, Si +1.74, As −1.92.", "Static permittivity, with the ions free and the cell held: 16.6 in the plane of a and b and 16.9 along c, with a mean of 16.7. Of the 2.25 that the ions add to the mean, 0.50 comes from the vibration at 355 cm⁻¹ (kinetic energy 81% Si and 19% As), 0.42 from that at 181 cm⁻¹ (55% Zn and 40% As) and 0.35 from that at 204 cm⁻¹ (59% As and 41% Zn). The lowest vibration that adds 0.1 or more is at 104 cm⁻¹ (42% Zn, 42% As and 16% Si), and adds 0.11. The polar vibrations' mean frequency, weighted by what each adds and taken over inverse squares, is 192 cm⁻¹. That leaves out those under 104 cm⁻¹, which together add only 0.04.", "Optical vibrations at Γ, without the longitudinal shift, in cm⁻¹: 78* (×2), 104*, 104, 125* (×2), 180, 180, 181* (×2), 199, 204* (×2), 216, 218*, 328* (×2), 334*, 352, 355* (×2). Those marked * are infrared-active. The lowest one's kinetic energy is 55% Zn and 42% As, and the highest one's 81% Si and 19% As. With the field that a long polar wave brings, the highest frequency in any direction is 365 cm⁻¹."], "on_the_method": {"caveats": ["In BLYP, whose gaps are usually too narrow, the least direct gap is only 0.39 eV, so the index and the figures that follow from it may be too large."]}}, "run_times": {"this_calculation": ["Our DFT code, BLYP DFPT Γ-point phonons, permittivity and Born charges with their ground state (8 atoms, 200 k-points, 7,488-point non-uniform k-mesh for the field's response in a reduced basis): 21 min on 32 vCPUs (Intel Xeon).", "Our DFT code, BLYP DFPT permittivity and Born charges with their ground state (8 atoms, 800 k-points, 12,160-point non-uniform k-mesh for the field's response in a reduced basis): 47 min on 32 vCPUs (AMD EPYC).", "Together these used 36 vCPU-hours."]}}